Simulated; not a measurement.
{"formula": "BeO", "space_group": "P4_2/mnm", "property": "point defect", "of": {"defect": "N on O's site"}, "method": {"name": "r²SCAN supercell at one k-point, searched from several starting structures in PBEsol, relaxed in VASP, given its energies by single points in our DFT code, corrected for its size, and set against HSE06's band edges", "program": "VASP 6.6.1 for the supercells' structures, with our DFT code for their energies, our DFT code for the band edges and the permittivity, and pydefect 0.10.1 for the correction", "known_error": "Twenty-four acceptors' levels were 0.26 eV from measured ones on average, and mostly too deep; formation energies were 0.5 eV off for Schottky and Frenkel pairs, nearly all in halides, and a like calculation of neutral oxygen vacancies was 0.8 eV off. All those tests but the oxygen vacancies' had VASP's energies for the supercells, and not our DFT code's. The cells weren't relaxed again in our DFT code, which would usually change the energies only slightly. A capture's relaxation and emission peak are more sensitive to that."}, "notes": ["Charges from +1 to −1 were calculated, in a supercell of 128 atoms whose images lie 10.7 Å apart. There, at one mean-value k-point, away from Γ, VASP relaxed eight defect structures with PBEsol, and then, with r²SCAN, the best at each charge that the defect held. A relaxation stops, often at its first step in the second functional, once it is predicted to gain under 4 meV more in the first or 8 meV in the second, and that gain is counted. One that runs out of steps may have up to 50 meV left. The size correction (after Kumagai and Oba) uses a static permittivity of 5.7 to 7.3 by axis.", "Each charge's spin was chosen in PBEsol, at a k-point that splits degenerate levels, so a higher one may be the true one. Only the nearest neighbours are listed, so longer bonds may be left out. HSE06 often makes so wide a gap too narrow, by a few tenths of an eV or, in the widest, by over 2 eV, so levels may lie further from one edge or both than is given, and one just inside the true gap may be missed. The edges' error also passes into the formation energies of charged states, and of those with a shallow or localised carrier.", "The remaining notes are on the crystal's structure and ground state.", "A real form can lie above another if it is made at high pressure or temperature. DFT can also misrank two forms, as r²SCAN puts rutile above anatase, and hcp Co above bcc.", "The gap in r²SCAN is typically 20 to 30% too narrow, by our tests."], "caution": "The crystal's structure or ground state is in some doubt; see the notes after the results.", "values": {"host_band_gap_eV": 9.14, "stable_charges": [1, 0, -1], "transition_levels": [{"charges": "+1/0", "above_valence_band_eV": 1.36, "below_conduction_band_eV": 7.78}, {"charges": "0/-1", "above_valence_band_eV": 3.07, "below_conduction_band_eV": 6.07}], "formation_energy_with_fermi_level_at_valence_band_top_eV": {"+1": null, "0": 2.54, "-1": 5.61}, "formation_energy_with_fermi_level_in_mid_gap_eV": 1.04, "growth_for_these_energies": {"favours_the_defect": "most", "chemical_potentials_from_elements_at_0_K_eV": {"N": -1.03, "O": -4.58}, "in_equilibrium_with": ["N₂ gas at 1000 K and 1 bar", "solid Be₃N₂ from the Materials Project"]}, "unpaired_electrons": {"+1": null, "0": 1, "-1": 0}, "capture_of_a_carrier": {"charge_before": 0, "captures": "electron", "zero_phonon_line_eV": 6.07, "relaxation_energy_eV": null, "mean_phonon_energy_meV": null, "huang_rhys_factor": null, "classical_barrier_to_nonradiative_capture_eV": null, "emission_peak_if_radiative_eV": null, "emission_width_at_300_K_eV": null}}, "structure": {"cell": {"a": 4.604, "c": 2.683}, "sites": [["Be", "4f", 0.1733, 0.1733, 0], ["O", "4g", 0.1889, 0.8111, 0]], "relaxed_in": "r²SCAN", "starting_structure": "a calculated one from the Materials Project"}, "ground_state": {"method": "r²SCAN", "program": "our DFT code", "energy_above_hull_meV_per_atom": 15, "magnetic_order": "none"}, "notes_on_the_results": {"notes": ["Aligned by the mean electrostatic potential, HSE06's valence-band top lies 0.88 eV below r²SCAN's, and its conduction-band bottom 0.15 eV above r²SCAN's, whose gap is 8.10 eV with the supercell's settings. Unless it is said below, a deep level stays put while those edges move, so its depth changes by that edge's shift.", "The formation energies and levels are from single points in our DFT code with r²SCAN, at the same k-point, on the structures that VASP relaxed: the perfect cell's and the defect's at charges of +1, 0 and −1. The elements' energies are our DFT code's too, as the chemical potentials are. The structures, the spins, the orbitals that decide which states count and the relaxation that follows a capture are VASP's. So are r²SCAN's own gap and band edges above.", "At a charge of −1, it has 4 Be at 1.57 to 1.62 Å, where O had 4 Be at 1.61 to 1.67 Å. At a charge of 0, with one unpaired electron and 66% of the atoms' spin on one N, it has 4 Be at 1.63 to 1.76 Å, where O had 4 Be at 1.61 to 1.67 Å. At a charge of +1, with two unpaired electrons and 70% of the atoms' spin on one N, it has 2 Be at 1.68 Å, where O had 4 Be at 1.61 to 1.67 Å (of which 2 Be are now 2.07 Å away).", "At a charge of 0 the defect can capture an electron from the conduction-band bottom, which frees 6.07 eV. The energy that the atoms then give to phonons is too sensitive to the small forces that were left on the initial structure, so it isn't given, and nor is what follows from it. Any error in HSE06's gap passes into these energies.", "N₂ and O₂ are taken as no richer than at 1000 K and 1 bar, and all else is at 0 K. With the Fermi level less than 3.53 eV below the conduction-band bottom its energy is below zero, so it would form until it had pushed the Fermi level back.", "With two or more holes, this defect may have a lower structure than the search found, since the atoms around it can then bond or move in more ways than were tried. So the values that this is likeliest to change aren't given, and the others are for the structures that were found.", "The remaining notes are on the crystal's structure and ground state.", "The crystal lies 15 meV per atom above another structure of this formula, a measured one (COD 9008861) in space group P6_3mc."]}, "run_times": {"this_property": ["Our DFT code, r²SCAN single point, 5 runs: from 4 s (8 atoms, 160 k-points) to 2.2 min (128 atoms, 1 k-point, spin-polarised, charged cell) on 4 vCPUs, summing to 5.7 min.", "Our DFT code, HSE06 single point with band energies (8 atoms, 108 k-points, bands at 1 k-point): 7 s on 16 vCPUs (AMD EPYC).", "Our DFT code, r²SCAN single point with band energies (8 atoms, 539 k-points, bands at 4 k-points): 5 s on 4 vCPUs (AMD EPYC).", "Our DFT code, r²SCAN DFPT Γ-point phonons, permittivity and Born charges with their ground state (8 atoms, 160 k-points, further k-points of its own for the field's response): 12 s on 4 vCPUs (AMD EPYC).", "pydefect, finite-size charge corrections, 9 runs: 2 to 3 s each on 4 vCPUs (AMD EPYC), summing to 22 s.", "Its runs, timed or not, include those on the perfect crystal, and any on an element, but not those behind its hull of competing phases."]}}